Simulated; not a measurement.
{"formula": "Cs2SiSeS2", "space_group": "C2/m", "property": "effective masses", "method": {"name": "r²SCAN+rVV10 without spin–orbit coupling or phonons, as the bare bands' conductivity masses, averaged over each edge's carriers at 300 K", "program": "The DFT code and BoltzTraP2 26.3.1", "known_error": "In our tests against HSE06 with spin–orbit coupling, r²SCAN's mean masses were 8% off for the electrons of 12 semiconductors and 13% off for the holes of nine, which were mostly too light."}, "notes": ["A carrier's mass is the harmonic mean over directions.", "The distance to the next band is the least at one k-point, among the states within 0.1 eV of the edge.", "Coordinates of k are in the reciprocal axes of the conventional cell.", "The remaining notes are on the crystal's structure and ground state.", "The gap in r²SCAN+rVV10 is typically 20 to 30% too narrow, by our tests."], "structure": {"cell": {"a": 13.884, "b": 7.228, "c": 10.026, "beta": 125.58}, "sites": [["Cs", "4i", 0.0837, 0, 0.3511], ["Cs", "4i", 0.3029, 0, 0.1936], ["Si", "4i", 0.3907, 0, 0.8263], ["Se", "4i", 0.2117, 0, 0.7751], ["S", "4g", 0, 0.2765, 0], ["S", "4i", 0.393, 0, 0.6217]], "relaxed_in": "r²SCAN+rVV10", "starting_structure": "a calculated one from the Open Quantum Materials Database"}, "values": {"electron_mass_mₑ": 1.6, "electron_masses_by_direction_mₑ": {"at 13° from [101]": 0.83, "along b": 2.9, "at 9° from [10−1]": 3.4}, "electron_density_of_states_mass_mₑ": 2.3, "effective_density_of_conduction_states_at_300_K_per_cm3": 8.9e+19, "conduction_bottom_at": "zone-boundary point k = (1, 0, −0.5)", "distance_to_the_next_conduction_band_eV": 0.27, "hole_mass_mₑ": 2.2, "hole_masses_by_direction_mₑ": {"along b": 1.2, "at 13° from [101]": 3.1, "at 10° from [10−1]": 4.4}, "hole_density_of_states_mass_mₑ": 2.4, "effective_density_of_valence_states_at_300_K_per_cm3": 9.4e+19, "valence_top_at": "Γ", "distance_to_the_next_valence_band_eV": 0.03}, "ground_state": {"method": "r²SCAN+rVV10", "program": "dft", "energy_above_hull_meV_per_atom": 3, "magnetic_order": "none"}, "run_times": {"this_property": ["r²SCAN+rVV10 single point with band energies, 5 runs (12 atoms, 30 k-points): from 8 s (bands at 44 k-points) to 35 s (bands at 320 k-points) on 16 vCPUs, summing to 2.0 min.", "BoltzTraP2, band interpolation and Boltzmann transport (12 atoms, 8 bands, 554 irreducible k-points): 7 s on 4 vCPUs (AMD EPYC).", "Together these used 32 vCPU-minutes."]}}